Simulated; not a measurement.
{"formula": "Ca2Zn2Al", "space_group": "C2/m", "property": "optical response and colour of a metal", "method": {"name": "r²SCAN", "program": "dft", "known_error": "In our tests on 21 metals, its reflectance near 633 nm missed the measured one by 4 percentage points in the median, but by 19 to 28 in copper, TiN and AuAl₂, and in an earlier test by 38 in VN."}, "notes": ["The spectrum is that of independent particles, without local fields or spin–orbit coupling. The free electrons' damping isn't calculated, but taken as 0.1 eV. The transitions between bands are smeared by 0.1 eV, and their lifetimes, which would smooth peaks and dips, are left out.", "A reflectance is a flat surface's at normal incidence, and the colour is that of its mirror reflection in daylight. They and ε are means over polarisations. The film is free-standing and has that mean ε, and the sunlight is AM1.5G. The sphere is far smaller than the wavelength, and a value for a range is a mean over photon energy.", "The lowest plasmon is taken as the first energy at which ε₁ rises through zero with an ε₂ under 2, or under 5 if that zero is sharp. The strongest peak of energy loss can lie far higher. Over 8 eV ε₁ often grazes zero, so the plasmon can be many eV wide, and another zero could have counted. Its energy hasn't been tested against measurement."], "caution": "The crystal's structure or ground state is in some doubt; see the notes after the results.", "values": {"unscreened_plasma_energy_of_free_electrons_eV": 3.87, "least_unscreened_plasma_energy_over_polarisations_eV": 2.83, "polarisation_of_plasmon_and_onset": "in the direction in which the crystal conducts best", "lowest_plasmon_eV": 11.35, "interband_onset_eV": null, "reflectance_percent": {"450 nm": 59, "550 nm": 63, "633 nm": 66, "650 nm": 67}, "permittivity_at_633_nm": {"ε1": -11, "ε2": 14}, "interband_ε2": {"0.5 eV": 79, "0.75 eV": 56, "1 eV": 33, "1.25 eV": 27, "1.5 eV": 24, "2 eV": 14, "3 eV": 6.8, "5 eV": 4.1}, "plasmonic_quality_−ε1/ε2_at_633_nm": 0.73, "colour_CIELAB": {"L*": 84, "a*": 0, "b*": 4, "C*": 4}, "sunlight_absorbed_by_an_opaque_piece_percent": 33, "daylight_through_a_10_nm_film_percent": 32, "width_of_hyperbolic_range_eV": 0.0, "absorption_of_a_small_sphere_in_water_um2_per_um3": {"400 to 700 nm": 25, "700 to 1350 nm": 5.0}, "mean_interband_ε2_from_800_to_2500_nm": 40}, "structure": {"cell": {"a": 11.192, "b": 4.392, "c": 10.812, "beta": 118.38}, "sites": [["Ca", "4i", 0.0023, 0, 0.3311], ["Ca", "4i", 0.1926, 0, 0.1101], ["Zn", "4i", 0.3653, 0, 0.4421], ["Zn", "4i", 0.4958, 0, 0.1175], ["Al", "4i", 0.2741, 0, 0.6344]], "relaxed_in": "r²SCAN", "starting_structure": "a calculated one from the Alexandria database"}, "ground_state": {"method": "r²SCAN", "program": "dft", "energy_above_hull_meV_per_atom": 24, "magnetic_order": "none"}, "notes_on_the_results": {"notes": ["The free electrons' plasma energy is 3.87 eV (4.9 along b, 3.6 at 47° from c and 2.8 at 18° from a). The plasmon is given for light polarised in the direction in which the crystal conducts best. With the transitions between bands, the lowest plasmon lies at 11.35 eV, where that polarisation's ε₁ rises through zero and ε₂, with the free electrons' part, is 0.37.", "For light polarised in the direction in which the crystal conducts best, the ε₂ of the transitions between bands is already over 1 at 0.3 eV, the lowest energy that is looked at, so no onset is given. A clear window, in which it stays under 1 just above the plasmon, is looked for only where the plasmon lies under 5 eV.", "At 633 nm, depending on the polarisation, the reflectance runs from 61 to 69%, a contrast of 7 points by the unrounded values.", "The absorption of a small sphere of it in water has no strong, clear peak between 0.5 and 5 eV, but rises to 107 μm² per μm³ by 5 eV. The sphere's plasmon needs ε₁ near −3.5 and a small ε₂.", "From 0.34 eV to 0.79 eV, ε₁ is negative for one polarisation and positive for another. But to count as hyperbolic it has to be larger in size than ε₂ in both, and no such range is 0.05 eV wide. Within that stretch it comes nearest at 0.56 eV, where ε is −85 + 57i along b and 22 + 67i at 18° from a.", "The remaining notes are on the crystal's structure and ground state.", "The crystal lies 24 meV per atom above another structure of this formula, one built by analogy with a form of Ca₂Cu₂Ga, in space group Immm."]}, "run_times": {"this_property": ["r²SCAN single point with independent-particle optics (10 atoms, 288 k-points, 144-point k-mesh for the optics, 135 bands, k·p interpolation between the k-points): 44 s on 16 vCPUs (AMD EPYC)."]}}